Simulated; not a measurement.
{"formula": "Ba2ZnP2", "space_group": "Cmc2_1", "property": "electric field gradients and quadrupole couplings", "method": {"name": "r²SCAN+rVV10", "program": "dft", "known_error": "In our tests on 74 crystals, 83 quadrupole couplings of various elements lay typically 10% from the measured ones, and within 25% four times in five, though small ones can be far off."}, "notes": ["The gradients are for atoms at rest. Vzz is the tensor's principal value of largest size. A coupling is the size of eQVzz/h, for the isotope's tabulated quadrupole moment Q (Stone, IAEA, INDC(NDS)-0833, 2021). A site's number counts its element's sites in the structure's order."], "caution": "Some of these results are doubtful; see the notes after them.", "values": {"sites": {"Ba1": {"Vzz_1e21_V_per_m2": -5.21, "asymmetry": 0.97, "isotope": "137Ba", "quadrupole_coupling_size_MHz": 29.7, "highest_NQR_line_MHz": 17.0}, "Ba2": {"Vzz_1e21_V_per_m2": 14.1, "asymmetry": 0.49, "isotope": "137Ba", "quadrupole_coupling_size_MHz": 80.2, "highest_NQR_line_MHz": 41.7}, "Zn": {"Vzz_1e21_V_per_m2": 12.1, "asymmetry": 0.08, "Vzz_axis": "at 83° to its shortest bond (to P)", "isotope": "67Zn", "quadrupole_coupling_size_MHz": 35.6, "highest_NQR_line_MHz": 10.7}, "P1": {"Vzz_1e21_V_per_m2": 4.18, "asymmetry": 0.56}, "P2": {"Vzz_1e21_V_per_m2": -5.22, "asymmetry": 0.9}}}, "structure": {"cell": {"a": 4.266, "b": 17.926, "c": 7.732}, "sites": [["Ba", "4a", 0, 0.0306, 0], ["Ba", "4a", 0, 0.2094, 0.3133], ["Zn", "4a", 0, 0.3827, 0.0971], ["P", "4a", 0, 0.1599, 0.7154], ["P", "4a", 0, 0.4253, 0.8046]], "relaxed_in": "r²SCAN+rVV10", "starting_structure": "a calculated one from the Open Quantum Materials Database"}, "ground_state": {"method": "r²SCAN+rVV10", "program": "dft", "energy_above_hull_meV_per_atom": 31, "magnetic_order": "none"}, "notes_on_the_results": {"notes": ["Among the atoms of Zn, Vzz lies along 2 different directions.", "Where the asymmetry is near 1, Vzz's sign and axis say little.", "The remaining notes are on the crystal's structure and ground state.", "The crystal lies 31 meV per atom above another structure of this formula, one built by analogy with a form of Ba₂ZnAs₂, in space group Ibam.", "In r²SCAN+rVV10, a gap as narrow as this crystal's is often half the real one, or less."]}, "run_times": {"this_property": ["r²SCAN+rVV10 single point with electric field gradients (10 atoms, 160 k-points): 33 s on 4 vCPUs (AMD EPYC)."]}}